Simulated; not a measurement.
{"formula": "Ta3Nb6Pt", "space_group": "P2_1/m", "property": "orbital make-up of the electronic states", "method": {"name": "r²SCAN, with Löwdin's projections of the states", "program": "our DFT code", "known_error": "In our tests on 61 crystals, our DFT code and VASP agreed within 0.05 eV on a centre and 1 point on a share nine times in ten, but another choice of orbitals often changes a share by 10 to 60% of itself, and typically moves a centre by 0.1 eV, or by 0.3 for an early metal's d and 0.7 for a metal's p."}, "notes": ["Our DFT code projects the states on free atoms' orbitals, made orthogonal by Löwdin's method, and our own script averages over energy, so counts and shares are approximate.", "A shell's centre is the mean energy of the middle 80% of its filled states, over all its element's atoms, and its marks are the means around their 10% and 90% points. Its count includes its share of the bonds, so a formally empty shell has one too.", "Energies are from the Fermi level, and states are counted down to −12 eV, or −17 for Ta 5d and Nb 4d. A shell may have gaps between its marks, so its centre is a mean and needn't be a level. Weight in a distant band can pull a mark far out, and the centre too.", "Densities of states are of both spins, and are converged to about 5%, except beside narrow peaks and in dips. Those at the Fermi level are averaged over about 0.1 eV, so beside a steep edge they take in its tail.", "The rest of the states lies in shells that aren't named, such as most elements' outer s, or in no orbital, as between the atoms. Most metals' empty p shells aren't projected on, so their neighbours' counts and shares take in part of that weight.", "These states are calculated without spin–orbit coupling, which would split Pt 5d and Ta 5d."], "structure": {"cell": {"a": 8.017, "b": 4.695, "c": 9.818, "beta": 106.8}, "sites": [["Ta", "2e", 0.0544, 0.25, 0.4031], ["Ta", "2e", 0.2486, 0.25, 0.0039], ["Ta", "2e", 0.8434, 0.25, 0.7978], ["Nb", "2e", 0.1402, 0.25, 0.6971], ["Nb", "2e", 0.3588, 0.25, 0.3099], ["Nb", "2e", 0.5506, 0.25, 0.9047], ["Nb", "2e", 0.6524, 0.25, 0.1977], ["Nb", "2e", 0.7404, 0.25, 0.4976], ["Nb", "2e", 0.9552, 0.25, 0.1052], ["Pt", "2e", 0.4413, 0.25, 0.6162]], "relaxed_in": "r²SCAN", "starting_structure": "a calculated one from the Alexandria database"}, "values": {"filled_shells": {"Ta 5d": {"electrons_per_atom": 3.9, "centre_eV": -1.73, "lower_mark_eV": -3.6, "upper_mark_eV": -0.4}, "Nb 4d": {"electrons_per_atom": 4.3, "centre_eV": -1.85, "lower_mark_eV": -4.2, "upper_mark_eV": -0.4}, "Pt 5d": {"electrons_per_atom": 8.7, "centre_eV": -4.24, "lower_mark_eV": -5.0, "upper_mark_eV": -2.0}}, "states_at_the_fermi_level_per_eV_per_atom": 0.86, "mean_states_per_eV_per_atom_in_ranges_from_the_fermi_level": {"−1.5 to 0 eV": 1.3, "−0.3 to 0 eV": 1.06, "0 to 0.3 eV": 0.74, "0 to 1.5 eV": 0.68}, "shares_at_the_fermi_level_percent": {"Nb 4d": 56, "Ta 5d": 26, "Pt 5d": 3, "the rest": 15}, "states_at_the_fermi_level_per_eV_per_atom_of_its_element": {"Ta 5d": 0.75, "Nb 4d": 0.8, "Pt 5d": 0.29}}, "ground_state": {"method": "r²SCAN", "program": "our DFT code", "energy_above_hull_meV_per_atom": 33, "magnetic_order": "none"}, "notes_on_the_results": {"notes": ["Within 1.5 eV of the Fermi level the density of states, per eV and atom and averaged over about 0.1 eV, is highest (1.46) at −0.85 eV. Within 1.5 eV of the Fermi level it is lowest (0.50) at +1.45 eV."]}, "run_times": {"this_property": ["Our DFT code, r²SCAN single point with density of states (20 atoms, 160 k-points, 882-point k-mesh for the density of states): 3.5 min on 16 vCPUs (Intel Xeon)."]}}